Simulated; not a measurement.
{"subject": "Segregation of C as an interstitial to the coincidence interface of tetragonal MoSi2(110) with Ru(0001)", "series": ["Guests as interstitials at the coincidence interface of tetragonal MoSi2(110) with Ru(0001), in which the guest changes", "C as an interstitial at the interfaces of MoSi2 (C11b), in which the other material or the faces that meet changes"], "method": "Plane-wave PAW r²SCAN, at a cutoff of 450 eV, with no spin–orbit coupling, zero-point energy or entropy. The periodic cell has 202 sites and one guest for every 1.24 nm² of the interface, 11.9 Å from its images. Its size is fixed, and its second interface, whose atoms are held, is 13.5 Å away across the MoSi2. The learned potential PET-MAD proposed forms at the interface from 66 starts. r²SCAN relaxed 6 of those forms, mostly the likeliest to be lowest. The perfect crystal, in a cell of 81 sites, was searched likewise. Throughout, the perfect crystal included, the guest is an added atom. It may prefer another sort of site, which isn't compared here. A guest beside a vacancy wasn't tried, and a large one may lie lower there. Nor was it tried on the sites of the Ru or inside that, where it may lie lower. Relaxations ran to 0.015 eV/Å, looser than the program's default, on 4 k-points with a Gaussian smearing of 0.25 eV. Each energy is a single point on 21 k-points, at a smearing of 0.15 eV, with a search for lower electronic states, extrapolated to no smearing. In those the program solves a few k-points and interpolates to the rest, which isn't its default, and the search's trials take a coarser mesh. The other cells' meshes are about as dense. The other methods are such single points on r²SCAN's lowest structures, scaled to their own volume of MoSi2: PBEsol (390 eV, lengths × 0.9978) and RPBE (390 eV, lengths × 1.0101). Neighbours are an element's atoms up to 1.25 times as far as its nearest. A segregation energy is a form's energy less that of the guest's lowest form in the perfect crystal, so a negative one means that the interface binds it. The perfect crystal's two low forms were also relaxed in r²SCAN in a cell of 432 sites, where that method puts the other one lower. That changes its lowest energy by -0.12 eV in r²SCAN, -0.04 eV in PBEsol and -0.03 eV in RPBE, and the segregation energies count from there. Whether the guest would dissolve or precipitate isn't tested.", "known_errors": "In our tests on 6 cases at interfaces, twice the area moved the lowest segregation energy by 0.04 eV on average (8% of the mean size, and at most 0.11 eV), and the change in the work of separation by 0.07 eV on average (8% of the mean size, and at most 0.18 eV). Harder searches on other potentials found a form over 0.05 eV lower, in the bulk or at the interface, in none of 20 random cases, and on the faces in 4 of 20. None of those tests had a compound wire or SiO2. An added guest in a conducting compound has many forms. In MoSi2 and WSi2 a defect's energy can converge slowly with the cell's size. So a weak binding's sign may differ at a lower coverage. ", "lab_check": "Too few measurements could be compared to pass or fail our segregation energies at interfaces. Against the only one, a loosely measured enthalpy at Al's interface with Al₂O₃, r²SCAN bound the guest too weakly, by 57% of the measured size.", "clean_interface": {"method": "r²SCAN", "surface_cells_of_wire_and_partner": [7, 19], "angle_between_their_shortest_lattice_vectors_deg": 4.2, "wire_strain_percent": 0, "partner_principal_strains_percent": [1.6, 1.3], "wire_thickness_A": 13.5, "partner_thickness_A": 8.6, "wire_atoms_in_a_full_layer": 21, "wire_atoms_added_at_the_interface": 0, "wires_outer_layers": [{"atoms": 21, "spacing_from_the_partners_first_layer_A": 2.22}], "pairs_across_the_interface": {"Mo-Ru": {"shortest_A": 2.49, "within_3.6_A": {"pairs_per_nm2": 21.8, "mean_A": 2.98}}, "Si-Ru": {"shortest_A": 2.32, "within_3.08_A": {"pairs_per_nm2": 26.6, "mean_A": 2.64}}}, "work_of_separation_J_m2": 4.24, "work_of_parting_one_layer_within_the_wire_J_m2": 3.73, "found_by": "learned potentials' searches over translations and the number of the wire's formula units, with the lowest forms relaxed in r²SCAN. The orientation and termination were chosen, and the interface was kept sharp."}, "in_the_perfect_crystal": [{"form": "interstitial", "r²SCAN": {"nearest_site_of_the_clean_cell_A": 1.62, "guest_to_neighbours_A": {"Si": [1.84, 1.84, 1.95], "Mo": [2.03, 2.19]}, "guest_Voronoi_volume_A3": 8.4, "largest_move_of_the_host_A": 0.23, "guest_Bader_charge_e": -2.57}}, {"form": "interstitial", "r²SCAN": {"nearest_site_of_the_clean_cell_A": 1.29, "guest_to_neighbours_A": {"Si": [1.7, 1.7], "Mo": [2.23, 2.23, 2.3, 2.3]}, "guest_Voronoi_volume_A3": 8.8, "largest_move_of_the_host_A": 0.42, "guest_Bader_charge_e": -2.6, "above_the_lowest_eV": 0.05}}], "at_the_interface": [{"form": "interstitial, 0.2 Å from the plane, towards the Ru", "such_places_per_nm2": 0.81, "r²SCAN": {"nearest_site_of_the_clean_cell_A": 1.71, "guest_to_neighbours_A": {"Ru": [1.94, 1.94, 1.95], "Si": [1.96], "Mo": [2.08]}, "guest_Voronoi_volume_A3": 8.8, "largest_move_of_the_host_A": 0.25, "guest_Bader_charge_e": -1.29, "segregation_energy_eV": -3.51}}, {"form": "interstitial, 0.2 Å from the plane, towards the Ru", "such_places_per_nm2": 0.81, "r²SCAN": {"nearest_site_of_the_clean_cell_A": 1.7, "guest_to_neighbours_A": {"Ru": [1.93, 1.94, 1.95], "Si": [1.95], "Mo": [2.08]}, "guest_Voronoi_volume_A3": 8.8, "largest_move_of_the_host_A": 0.27, "guest_Bader_charge_e": -1.28, "segregation_energy_eV": -3.48}}, {"form": "interstitial, 0.3 Å from the plane, towards the Ru", "such_places_per_nm2": 0.81, "r²SCAN": {"nearest_site_of_the_clean_cell_A": 1.76, "guest_to_neighbours_A": {"Ru": [1.92, 1.93, 1.95], "Si": [1.98], "Mo": [2.08]}, "guest_Voronoi_volume_A3": 8.9, "largest_move_of_the_host_A": 0.19, "guest_Bader_charge_e": -1.19, "segregation_energy_eV": -3.23}}, {"form": "interstitial, on the plane", "such_places_per_nm2": 0.81, "r²SCAN": {"nearest_site_of_the_clean_cell_A": 1.63, "guest_to_neighbours_A": {"Si": [1.92, 1.99], "Ru": [2.0, 2.04, 2.08], "Mo": [2.22]}, "guest_Voronoi_volume_A3": 8.7, "largest_move_of_the_host_A": 0.29, "guest_Bader_charge_e": -1.76, "segregation_energy_eV": -3.15}}, {"form": "interstitial, 0.2 Å from the plane, towards the Ru", "such_places_per_nm2": 0.81, "r²SCAN": {"nearest_site_of_the_clean_cell_A": 1.61, "guest_to_neighbours_A": {"Ru": [1.89, 1.95, 2.0], "Mo": [2.02], "Si": [2.05, 2.48]}, "guest_Voronoi_volume_A3": 8.8, "largest_move_of_the_host_A": 0.3, "guest_Bader_charge_e": -1.21, "segregation_energy_eV": -3.02}}, {"form": "interstitial, on the plane", "such_places_per_nm2": 0.81, "r²SCAN": {"nearest_site_of_the_clean_cell_A": 1.63, "guest_to_neighbours_A": {"Si": [1.94, 2.18], "Ru": [1.95, 1.97, 2.04], "Mo": [2.24]}, "guest_Voronoi_volume_A3": 8.9, "largest_move_of_the_host_A": 0.33, "guest_Bader_charge_e": -1.48, "segregation_energy_eV": -2.92}}], "lowest_form": {"segregation_energy_eV": {"r²SCAN": -3.51, "PBEsol": -3.45, "RPBE": -3.27}, "agreement": "The methods agree on the sign. In r²SCAN, PBEsol and RPBE the interface binds the guest. They span 0.24 eV, or 7% of the largest."}, "cohesion": {"method": "The cell is parted between its two materials by 13 Å of vacuum, with a dipole correction, and relaxed. The change in the work of separation is the guest's energy on the faces less that in its lowest form at the interface (Rice and Wang's measure), so a positive one strengthens it and a negative one embrittles it. This is ideal brittle parting, with no plasticity, and it matters only as far as the guest gathers there. r²SCAN relaxed 3 of the potential's forms on the faces. The two materials stay joined at the cell's second interface.", "lab_check": "This sort missed its lab check, of the sign of a guest's effect on adhesion. With the guest in the lowest form that counted on either face, r²SCAN (in some cases r²SCAN+rVV10) had the right sign in 12 of 13 cases where it lowers a measured adhesion, and in 6 of 11 where it raises one (3 of 11 before we found values on oxides' faces unsound, and stopped counting them). With the guest kept on the wire's face those were 9 of 13 and 9 of 11. Most of the measurements are loose, and a bare face can be far more reactive than a real one.", "with_the_guest_on_the_face_of_the_wire": {"form": "added, 0.9 Å beyond the outermost plane of the face of MoSi2", "r²SCAN": {"guest_to_neighbours_A": {"Si": [1.78, 1.78], "Mo": [2.36, 2.36]}, "largest_move_of_the_host_A": 0.28, "guest_Bader_charge_e": -2.28, "change_in_work_function_eV": 0.28, "segregation_energy_eV": -4.15}, "change_in_work_of_separation_eV_per_guest": {"r²SCAN": -0.64, "PBEsol": -0.31, "RPBE": -0.55}, "at_this_coverage": {"r²SCAN": {"J_m2": -0.08, "percent_of_the_clean_work": -2.0}}, "agreement": "The methods agree on the sign. In r²SCAN, PBEsol and RPBE it lowers the work of this parting, which isn't the easiest. They span 0.33 eV, or 52% of the largest."}, "with_the_guest_on_the_face_of_the_other_material": {"form": "added, 1.0 Å beyond the outermost plane of the face of Ru", "r²SCAN": {"guest_to_neighbours_A": {"Ru": [1.91, 1.92, 1.92]}, "largest_move_of_the_host_A": 0.13, "guest_Bader_charge_e": -0.68, "change_in_work_function_eV": 0.12, "segregation_energy_eV": -4.55}, "change_in_work_of_separation_eV_per_guest": {"r²SCAN": -1.04, "PBEsol": -0.85, "RPBE": -0.96}, "at_this_coverage": {"r²SCAN": {"J_m2": -0.13, "percent_of_the_clean_work": -3.2}}, "agreement": "The methods agree on the sign. In r²SCAN, PBEsol and RPBE it lowers the work of separation of the interface. They span 0.19 eV, or 18% of the largest."}, "notes_on_the_results": {"doubts": ["The clean MoSi2 parts more easily within itself, so this isn't where the joint would break, and its own atoms may also gain by staying on the other face."]}}, "structure": {"about": "The lowest form at the interface, relaxed in r²SCAN, in Å, from the guest outwards. The interface is normal to z.", "cell": [[11.283, 3.918, 0.0], [2.226, 11.755, 0.0], [-0.141, 0.486, 22.089]], "atoms": "C 0.00 0.00 0.00; Ru 1.52 0.76 0.94; Ru -1.40 0.97 0.94; Ru -0.14 -1.78 0.78; Si 0.10 -1.14 -1.58; Mo 0.13 1.50 -1.43; Si -2.26 0.19 -1.24; Si 2.49 0.16 -1.24; Ru -0.01 -0.07 3.01; Ru 0.20 3.12 0.93; Ru 2.66 -1.74 1.01; Ru -2.91 -1.37 0.91; Mo -2.12 -2.37 -1.43; Mo 2.36 -2.42 -1.38; Si -2.06 2.76 -1.40; Si -1.00 0.87 -3.62; Mo 1.27 -0.43 -3.64; Si 2.32 2.81 -1.43; Si 0.05 -3.68 -1.34; Ru 1.17 -2.51 2.96; Ru -1.55 -2.30 2.99; Ru 1.56 2.27 3.01; Ru 2.71 -0.21 3.08; Ru -1.24 2.51 3.00; Ru -2.75 0.16 3.06; Si -1.03 -1.74 -3.68; Ru 4.13 0.43 0.96; Ru -4.03 0.99 1.01; Ru 3.01 2.96 0.81; Ru -2.59 3.41 0.76; Ru 1.05 -4.18 0.73; Ru -1.68 -3.95 0.88; Si 0.13 4.22 -1.21; Si 1.25 2.18 -3.65; Si -4.36 -1.10 -1.24; Mo -4.40 1.59 -1.38; Si 1.27 -3.05 -3.62; Mo -3.26 -0.42 -3.64; Si 4.65 -1.05 -1.24; Mo 4.67 1.53 -1.40; Mo -1.00 3.50 -3.60; Si 3.53 0.89 -3.61; Ru -1.31 0.89 5.02; Si 3.52 -1.74 -3.58; Ru 1.40 0.67 5.09; Si -3.28 2.19 -3.61; Ru -0.14 -1.64 5.12; Si -2.10 -5.03 -1.25; Ru 4.26 2.05 3.02; Ru -0.35 -4.74 2.99; Ru -3.97 2.65 2.99; Ru 3.89 -2.74 3.00; Ru 0.28 4.70 3.09; Ru -4.31 -2.10 2.99; Ru 1.67 5.39 1.03; Si -3.23 -3.03 -3.66; Mo -0.98 -4.36 -3.62; Ru -4.44 -3.68 0.88; Si -4.34 -3.68 -1.52; Si 0.16 -1.07 -5.89; Ru 0.25 3.09 5.13; Ru 2.59 -1.82 5.13; Ru -2.89 -1.44 5.11; Mo 0.13 1.54 -5.88; Mo 2.43 5.42 -1.38; Si 1.27 4.80 -3.58; Mo 3.53 3.49 -3.61; Ru 3.07 4.51 2.98; Ru -3.10 -4.55 2.99; Si -2.14 0.23 -5.88; Si 4.67 4.05 -1.32; Si 2.39 0.23 -5.89; Ru 5.70 2.74 0.90; Ru 4.15 0.48 5.09; Ru 2.96 2.93 5.12; Ru -1.67 -3.87 5.09; Ru -2.57 3.32 5.11; Ru 1.07 -4.08 5.11; Ru -4.08 1.06 5.11; Mo 3.53 -4.33 -3.61; Mo -2.12 -2.38 -5.89; Mo 2.40 -2.38 -5.88; Si -5.50 -1.73 -3.61; Si -2.12 2.85 -5.87; Si 0.14 -3.70 -5.87; Ru 4.54 5.20 0.76; Si 2.41 2.85 -5.88; Ru -3.17 -6.17 0.95; Ru -0.07 -0.02 7.16; Si 0.12 4.14 -5.87; Si -4.37 -1.06 -5.88; Si -3.24 -5.66 -3.60; Mo -4.39 1.54 -5.88; Ru -2.68 0.17 7.06; Si 4.67 -1.07 -5.88; Ru 1.73 5.42 5.03; Mo 4.65 1.54 -5.88; Ru -1.20 2.50 7.17; Ru -4.41 -3.66 5.13; Ru 2.75 -0.25 7.19; Ru -1.58 -2.26 7.21; Ru 1.20 -2.50 7.22; Mo -4.36 -6.27 -1.38; Ru 5.78 4.31 3.01; Ru 1.59 2.16 7.35; Ru -5.83 -4.36 2.99; Mo -5.51 -4.35 -3.62; Si 3.51 6.10 -3.58; Si -2.10 -4.99 -5.87; Ru 5.68 2.72 5.11; Si -4.39 -3.70 -5.88; Mo 1.27 -0.41 -8.13; Si -0.99 0.90 -8.14; Si 4.65 6.77 -1.25; Si 5.77 4.81 -3.59; Mo 2.38 5.45 -5.87; Si -1.00 -1.72 -8.14; Ru -5.98 -5.93 0.91; Si 1.25 2.19 -8.14; Ru 4.49 5.19 5.09; Ru 0.24 4.68 7.14; Si 4.63 4.15 -5.87; Ru 3.93 -2.70 7.14; Ru -3.23 -6.09 5.13; Ru -0.35 -4.83 7.18; Ru 4.28 1.98 7.30; Ru -4.02 2.63 7.27; Ru 4.60 6.78 2.99; Ru -4.27 -2.00 7.37; Si 1.29 -3.02 -8.13; Mo -3.25 -0.41 -8.14; Ru -4.62 -6.84 3.02; Mo -1.00 3.50 -8.12; Si 3.54 0.90 -8.15; Ru 3.00 4.58 7.08; Si 3.53 -1.72 -8.13; Si -3.27 2.19 -8.13; Ru -3.11 -4.49 7.31; Mo -0.98 -4.33 -8.12; Si -3.23 -3.02 -8.15; Si -1.14 1.34 9.30; Si -1.13 -1.19 9.34; Mo 3.52 3.50 -8.13; Si 1.27 4.82 -8.13; Mo 1.13 0.05 9.47; Si -5.48 -6.95 -3.60; Ru 5.99 7.51 0.79; Mo -4.36 -6.30 -5.87; Ru -5.95 -5.98 5.02; Mo 3.54 -4.33 -8.13; Si 1.05 2.79 9.52; Si 1.10 -2.54 9.62; Si 3.42 -1.25 9.34; Mo -3.44 0.13 9.46; Si 3.35 1.35 9.40; Si 4.65 6.77 -5.86; Si -6.58 -7.56 -1.32; Si 5.77 2.19 -8.15; Ru -5.88 -4.45 7.08; Ru 5.74 4.29 7.33; Mo -1.11 -3.84 9.50; Si -3.28 -2.59 9.43; Mo -1.13 4.02 9.52; Si -3.25 -5.65 -8.14; Si -3.33 2.73 9.52; Si 0.15 -1.05 -10.41; Mo 0.13 1.53 -10.39; Si -2.14 0.25 -10.43; Si 2.39 0.24 -10.40; Mo -5.50 -4.33 -8.13; Si 3.50 6.11 -8.14; Mo 3.38 -3.82 9.48; Si 1.17 5.33 9.29; Mo 3.38 3.95 9.46; Ru 6.01 7.45 5.08; Mo -2.12 -2.35 -10.39; Ru 4.57 6.75 7.19; Mo 2.42 -2.36 -10.38; Ru -4.60 -6.88 7.17; Si -2.11 2.87 -10.37; Si 0.12 -3.69 -10.35; Si 2.41 2.86 -10.39; Si 5.78 4.82 -8.14; Si 0.13 4.16 -10.40; Si 5.62 2.70 9.34; Si -4.38 -1.05 -10.43; Si -3.33 -5.24 9.52; Mo -4.40 1.56 -10.39; Si 4.68 -1.05 -10.43; Mo 4.66 1.55 -10.40; Mo -5.59 -3.79 9.46; Si -6.63 -7.61 -5.86; Si -2.09 -4.98 -10.38; Si -4.37 -3.67 -10.40; Si 3.33 6.62 9.33; Mo 2.39 5.46 -10.38; Si 4.66 -3.67 -10.40; Si -5.48 -6.94 -8.13; Si 4.63 4.15 -10.42; Si 5.60 5.41 9.42; Si -5.65 -6.39 9.30; Mo -4.37 -6.28 -10.38; Si 4.63 6.78 -10.40"}, "run_times": ["relaxations with the learned potential PET-MAD, which propose the guest's sites, 3 runs (81 to 202 atoms): 134 to 285 s each on 16 vCPUs (AMD EPYC, Intel Xeon).", "r²SCAN relaxation, 6 runs (81 to 82 atoms): 51 to 197 s each on 8 vCPUs (AMD EPYC).", "r²SCAN single point, with a search for lower electronic states, in the DFT code, 5 runs (81 to 82 atoms): 231 to 345 s each on 8 vCPUs (AMD EPYC).", "PBEsol stresses of the perfect crystal, for its lattice, in the DFT code (3 atoms): 20 s on 16 vCPUs (AMD EPYC).", "PBEsol single point, with a search for lower electronic states, in the DFT code, 4 runs (81 to 82 atoms): 136 to 183 s each on 8 vCPUs (AMD EPYC, Intel Xeon).", "RPBE stresses of the perfect crystal, for its lattice, in the DFT code (3 atoms): 19 s on 16 vCPUs (AMD EPYC).", "RPBE single point, with a search for lower electronic states, in the DFT code, 4 runs (81 to 82 atoms): 157 to 194 s each on 8 vCPUs (AMD EPYC, Intel Xeon).", "r²SCAN relaxation, 12 runs (202 to 203 atoms): 235 to 3,746 s each on 16 vCPUs (AMD EPYC, Intel Xeon).", "r²SCAN single point, with a search for lower electronic states, in the DFT code, 3 runs (202 to 203 atoms): 45 to 83 s each on one H200.", "r²SCAN single point, with a search for lower electronic states, in the DFT code, 5 runs (203 atoms): 947 to 1,136 s each on 16 vCPUs (AMD EPYC).", "PBEsol single point, with a search for lower electronic states, in the DFT code, 2 runs (202 to 203 atoms): 25 to 27 s each on one H200.", "RPBE single point, with a search for lower electronic states, in the DFT code, 2 runs (202 to 203 atoms): 26 to 29 s each on one H200.", "r²SCAN relaxation (202 atoms): 16 s on one H200.", "r²SCAN single point, with a search for lower electronic states, in the DFT code, 5 runs (203 to 433 atoms): 51 to 92 s each on one H100.", "PBEsol single point, with a search for lower electronic states, in the DFT code, 3 runs (202 to 203 atoms): 1,084 to 6,784 s each on 16 vCPUs (Intel Xeon).", "RPBE single point, with a search for lower electronic states, in the DFT code, in which at least one calculation stopped for want of memory, 3 runs: 113 to 287 s each on 16 vCPUs (AMD EPYC, Intel Xeon).", "RPBE single point, with a search for lower electronic states, in the DFT code, 3 runs (202 to 203 atoms): 795 to 1,061 s each on 32 vCPUs (Intel Xeon).", "rev-vdW-DF2 stresses of the perfect crystal, for its lattice, in the DFT code (3 atoms): 36 s on 16 vCPUs (Intel Xeon).", "rev-vdW-DF2 single point, with a search for lower electronic states, in the DFT code, 2 runs (81 to 82 atoms): 119 to 213 s each on 8 vCPUs (AMD EPYC, Intel Xeon).", "r²SCAN relaxation, 2 runs (433 atoms): 17 to 21 s each on one H100.", "PBEsol single point, with a search for lower electronic states, in the DFT code, 3 runs (432 to 433 atoms): 25 to 34 s each on one H100.", "RPBE single point, with a search for lower electronic states, in the DFT code, 3 runs (432 to 433 atoms): 22 to 35 s each on one H100.", "rev-vdW-DF2 single point, with a search for lower electronic states, in the DFT code, 3 runs (432 to 433 atoms): 28 to 34 s each on one H100."]}